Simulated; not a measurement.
{"formula": "ScMgAuSn", "space_group": "Pmmm", "property": "plasma frequency and Fermi velocity", "method": {"name": "r²SCAN", "program": "The DFT code and BoltzTraP2 26.3.1", "known_error": "In our tests on 28 metals, its plasma frequencies missed the measured ones by 13% in the median and were mostly too high, most of all in the magnets Fe and FeSn, at 1.7 and 2.6 times the measured."}, "notes": ["BoltzTraP2 interpolated the bands from 432 irreducible k-points. The sums over the Fermi surface are at 300 K, without spin–orbit coupling. The plasma frequency is Drude's, unscreened. All electrons are taken to have one mean free path λ, which isn't calculated. Correlations that make electrons heavier are left out."], "structure": {"cell": {"a": 4.054, "b": 4.357, "c": 4.552}, "sites": [["Sc", "1a", 0, 0, 0], ["Mg", "1g", 0, 0.5, 0.5], ["Au", "1d", 0.5, 0, 0.5], ["Sn", "1f", 0.5, 0.5, 0]], "relaxed_in": "r²SCAN", "starting_structure": "a calculated one from the Alexandria database"}, "values": {"plasma_frequency_eV": 5.3, "rms_fermi_velocity_1e5_m_per_s": 7.63, "resistivity_times_mean_free_path_1e-16_ohm_m2": 14.0, "lowest_plasma_frequency_eV": 4.76, "highest_plasma_frequency_eV": 5.7, "resistivity_times_mean_free_path_along_best_axis_1e-16_ohm_m2": 12.7, "resistivity_times_mean_free_path_along_worst_axis_1e-16_ohm_m2": 15.3}, "ground_state": {"method": "r²SCAN", "program": "dft", "energy_above_hull_meV_per_atom": 100, "magnetic_order": "none"}, "notes_on_the_results": {"notes": ["The plasma frequency is 5.70 eV along c, 5.40 along b and 4.76 along a, with a root mean square of 5.30. On their own k-mesh, these sums have 0.37 states per eV and atom at the Fermi level.", "The resistivity times λ is 12.7 × 10⁻¹⁶ Ω m² along c, 14.4 along b and 15.3 along a, with a harmonic mean of 14.0."]}, "run_times": {"this_property": ["r²SCAN single point with band energies, 3 runs (4 atoms, 560 k-points): from 11 s (bands at 164 k-points) to 15 s (bands at 432 k-points) on 4 vCPUs (AMD EPYC), summing to 38 s.", "BoltzTraP2, band interpolation and Boltzmann transport, 2 runs (4 atoms, 5 bands): 15 s (164 irreducible k-points) and 16 s (432 irreducible k-points) on 4 vCPUs (AMD EPYC).", "Together these used 4.6 vCPU-minutes."]}}